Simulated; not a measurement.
{"material": "amorphous Ga₂O₃ on monolayer WSe₂", "family": "amorphous insulators on monolayer channels", "design": {"channel": "WSe2", "host": "Ga", "guest": null, "share": 0.5, "nitrogen": 0}, "what": "one periodic stack of amorphous Ga₂O₃ and monolayer WSe₂, with two interfaces", "formula": "Ga58W12H8O91Se24", "method": "A stack is periodic, with one perfect trigonal prismatic sheet of 12 formula units between the two faces of a film of the insulator. The film was melted and quenched alone by the learned potential PET-MAD, with every mass set to 25 u, and four hydrogens on each face, which extra anions balance (two H₂O in an oxide). Restraints kept it within 21 Å, the anions apart, and each hydrogen on an anion near its face. That potential, with D3's dispersion, laid the sheet on the film and set the stack's height. Then r²SCAN+rVV10 relaxed its atoms for up to about eight steps at Γ, and r²SCAN at one other k-point lined up the sheet and the film's middle by the potentials at their atoms. The insulator's edges are medians over 6 cells of the glass alone, which PET-MAD quenched and r²SCAN relaxed. They are from PBE0 with 1/ε∞ of exact exchange, in one snapshot of PET-MAD's zero-point and 300 K vibrations. The sheet is cut from the 2H crystal, as r²SCAN+rVV10 relaxes that. Its edges are the free sheet's in HSE06, each moved as spin–orbit coupling moves r²SCAN's. The code is our DFT code, but for the crystal, the spin–orbit shifts and the glass's ε∞, which are VASP's.", "check_against_measurements": {"summary": "This method failed its check, against 20 barriers for holes by photoemission on MoS₂ and WS₂ of one or more layers. A change of insulator was 1.31 eV off (root mean square), where 0.5 was allowed and predicting no change gives 1.28. The values were 1.0 eV off, and the worst, one each of TiO₂ and ZnO, 2.5 eV. Three changes of channel on silica were 0.95 eV off, against 0.57. Six conduction edges by internal photoemission were from 0.4 eV too low to 1.4 eV too high. These figures are from before hydrogen was tethered to the anions in the melt. The channel's gap, which the barrier for electrons subtracts, is unchecked, as are the density, the permittivity and the bonds.", "properties": {}}, "caveats": ["The barriers rest on the dipoles of the film's faces, which the potential and the assumed amount of hydrogen set, and the standard errors leave that out. The potential feels no long-range field, and nothing keeps a film unpolarised. So a stack's barriers are for the film's middle, between faces whose own can differ by 2 eV. An insulator that is grown on a sheet may meet it quite differently, and its screening of the sheet's gap isn't included.", "A stack has a gap if r²SCAN gives it over 0.3 eV at its one k-point. The others are averaged in, and the mean is unsound if they are the majority.", "By our own rule, a cell is partly crystallised if its cations' strongest Bragg peak is over half a perfect crystal's. Glassy ones have 0.15 to 0.4 of it, and some lie between.", "The hybrid's gaps of these glasses can miss those of real films by about 2 eV either way. Silica's is 9.9 eV against a measured 8.9 (Afanas'ev and Stesmans, 2000).", "The quick quench leaves defects in some films, such as molecules of water, or silicon with under four anions."], "this_stack": {"electron_barrier_ev": -0.395, "hole_barrier_ev": 3.318, "r2scan_gap_at_one_k_point_ev": 1.516}, "mean_of_all_stacks": {"electron_barrier_ev": -0.771, "hole_barrier_ev": 3.694, "percent_with_a_gap": 100.0}, "partly_crystallised": false, "strongest_bragg_peak_of_the_cations": 0.195, "closest_pair_across_without_hydrogen": {"atoms": "Se–O", "angstrom": 2.72}, "hydrogens_on_no_anion": 0, "oxygens_with_two_or_more_hydrogens": 1, "quench_ps": 15.3, "structure_from_learned_potential": {"lattice_angstrom": [[11.424, 0.0, 0.0], [-5.712, 9.894, 0.0], [0.0, 0.0, 25.463]], "sites_fractional": [["W", 0.1643, 0.6787, 0.0595], ["Se", 0.8279, 0.3435, 0.9936], ["Se", 0.8294, 0.3427, 0.1248], ["W", 0.3298, 0.0104, 0.0606], ["Se", 0.9975, 0.6772, 0.996], ["Se", 0.9965, 0.6761, 0.1256], ["W", 0.1621, 0.1763, 0.0606], ["Se", 0.8294, 0.843, 0.996], ["Se", 0.8292, 0.8437, 0.1259], ["W", 0.3288, 0.5103, 0.0595], ["Se", 0.996, 0.1748, 0.9941], ["Se", 0.9956, 0.1782, 0.1253], ["W", 0.4966, 0.8437, 0.0599], ["Se", 0.163, 0.5106, 0.9936], ["Se", 0.1592, 0.5094, 0.122], ["W", 0.4954, 0.3428, 0.0608], ["Se", 0.163, 0.01, 0.9953], ["Se", 0.1634, 0.0107, 0.1263], ["W", 0.662, 0.6767, 0.0608], ["Se", 0.3287, 0.3425, 0.9954], ["Se", 0.3285, 0.3445, 0.1256], ["W", 0.8293, 0.0106, 0.0602], ["Se", 0.4967, 0.6764, 0.9947], ["Se", 0.4945, 0.6762, 0.1255], ["W", 0.6627, 0.1761, 0.0596], ["Se", 0.3309, 0.8453, 0.9944], ["Se", 0.3305, 0.8434, 0.1255], ["W", 0.8297, 0.5097, 0.0601], ["Se", 0.4957, 0.1771, 0.995], ["Se", 0.4972, 0.1768, 0.1257], ["W", 0.9972, 0.8439, 0.061], ["Se", 0.6625, 0.5102, 0.9958], ["Se", 0.663, 0.51, 0.1258], ["W", 0.9941, 0.3419, 0.0583], ["Se", 0.6636, 0.0098, 0.9941], ["Se", 0.6628, 0.0103, 0.1251], ["O", 0.4746, 0.5222, 0.2772], ["Ga", 0.9079, 0.2966, 0.5687], ["O", 0.8761, 0.6363, 0.439], ["Ga", 0.2108, 0.0756, 0.4197], ["O", 0.5439, 0.7815, 0.4203], ["O", 0.1625, 0.8271, 0.7538], ["O", 0.5328, 0.9565, 0.6101], ["O", 0.2912, 0.5732, 0.3495], ["O", 0.1937, 0.3379, 0.3047], ["O", 0.5204, 0.8343, 0.5312], ["Ga", 0.0671, 0.6369, 0.748], ["Ga", 0.6729, 0.3154, 0.5904], ["O", 0.0155, 0.3431, 0.3777], ["Ga", 0.3295, 0.6179, 0.7053], ["Ga", 0.4626, 0.0376, 0.3963], ["O", 0.7832, 0.8644, 0.4659], ["Ga", 0.6446, 0.4253, 0.6892], ["Ga", 0.1746, 0.2682, 0.6918], ["Ga", 0.6183, 0.5595, 0.5436], ["O", 0.9405, 0.0553, 0.2764], ["O", 0.0533, 0.0962, 0.5093], ["Ga", 0.6512, 0.1883, 0.7363], ["O", 0.0526, 0.9438, 0.6009], ["O", 0.1456, 0.8942, 0.4443], ["Ga", 0.1824, 0.7131, 0.2965], ["O", 0.3029, 0.1258, 0.5794], ["Ga", 0.2053, 0.3774, 0.3768], ["O", 0.681, 0.3619, 0.7489], ["Ga", 0.7826, 0.7261, 0.427], ["O", 0.1165, 0.2835, 0.7572], ["Ga", 0.8531, 0.651, 0.835], ["O", 0.6631, 0.7908, 0.7602], ["O", 0.6616, 0.0483, 0.7053], ["Ga", 0.2081, 0.4514, 0.7982], ["O", 0.1245, 0.7043, 0.3622], ["O", 0.8058, 0.6301, 0.54], ["Ga", 0.8385, 0.9037, 0.7805], ["Ga", 0.917, 0.282, 0.4402], ["O", 0.8088, 0.0978, 0.448], ["O", 0.2928, 0.9592, 0.6582], ["Ga", 0.1839, 0.2765, 0.4916], ["O", 0.5465, 0.3818, 0.5598], ["Ga", 0.2379, 0.8147, 0.4791], ["O", 0.2906, 0.1967, 0.6972], ["O", 0.2918, 0.8799, 0.5469], ["O", 0.378, 0.3773, 0.3747], ["O", 0.8622, 0.6718, 0.9054], ["Ga", 0.1815, 0.8891, 0.598], ["Ga", 0.8778, 0.6483, 0.6103], ["Ga", 0.7117, 0.932, 0.4132], ["O", 0.0537, 0.1505, 0.6422], ["O", 0.7749, 0.2369, 0.6237], ["O", 0.0852, 0.9485, 0.2974], ["Ga", 0.4682, 0.7677, 0.6021], ["Ga", 0.4051, 0.3457, 0.305], ["O", 0.3289, 0.0695, 0.3698], ["O", 0.8137, 0.2467, 0.7741], ["O", 0.5736, 0.6584, 0.5883], ["O", 0.4209, 0.9679, 0.4617], ["O", 0.8056, 0.2366, 0.2897], ["O", 0.9473, 0.5759, 0.8035], ["Ga", 0.4334, 0.2277, 0.5232], ["O", 0.4548, 0.0969, 0.7498], ["Ga", 0.5118, 0.4673, 0.4222], ["O", 0.8651, 0.0433, 0.8197], ["Ga", 0.664, 0.7127, 0.653], ["Ga", 0.0258, 0.7587, 0.3982], ["O", 0.6266, 0.9553, 0.2511], ["O", 0.647, 0.6068, 0.3803], ["O", 0.8308, 0.1029, 0.5605], ["O", 0.1221, 0.1484, 0.3822], ["Ga", 0.4715, 0.9321, 0.2772], ["O", 0.3482, 0.7143, 0.2627], ["O", 0.8336, 0.403, 0.5476], ["O", 0.2099, 0.4803, 0.2225], ["O", 0.4008, 0.8103, 0.7381], ["O", 0.6257, 0.185, 0.379], ["O", 0.2858, 0.6656, 0.6353], ["O", 0.7657, 0.925, 0.6482], ["Ga", 0.7098, 0.3635, 0.4079], ["O", 0.9205, 0.8341, 0.3784], ["Ga", 0.2455, 0.4616, 0.5962], ["O", 0.7523, 0.4796, 0.6317], ["O", 0.5527, 0.2528, 0.6544], ["Ga", 0.1336, 0.1266, 0.5806], ["Ga", 0.8911, 0.5431, 0.4992], ["O", 0.2184, 0.0772, 0.806], ["Ga", 0.6523, 0.578, 0.3066], ["O", 0.3872, 0.5612, 0.765], ["Ga", 0.3537, 0.1887, 0.7648], ["O", 0.5987, 0.5557, 0.6978], ["Ga", 0.3205, 0.5329, 0.2811], ["Ga", 0.1132, 0.1462, 0.3074], ["Ga", 0.8696, 0.029, 0.5049], ["O", 0.2781, 0.4429, 0.6656], ["O", 0.2834, 0.1838, 0.2747], ["O", 0.4949, 0.1095, 0.2804], ["O", 0.3029, 0.6924, 0.4514], ["O", 0.7856, 0.725, 0.2769], ["Ga", 0.7799, 0.0614, 0.2873], ["O", 0.2349, 0.3139, 0.5611], ["Ga", 0.6084, 0.39, 0.8204], ["O", 0.6763, 0.5778, 0.8131], ["O", 0.5384, 0.5789, 0.4808], ["Ga", 0.552, 0.5769, 0.7656], ["O", 0.0818, 0.6284, 0.4906], ["O", 0.4364, 0.8928, 0.3508], ["Ga", 0.6497, 0.2593, 0.3083], ["O", 0.0547, 0.7041, 0.5914], ["O", 0.7315, 0.3752, 0.8597], ["Ga", 0.5805, 0.8714, 0.7244], ["O", 0.2376, 0.4229, 0.4475], ["O", 0.0679, 0.432, 0.5999], ["O", 0.309, 0.5763, 0.5374], ["Ga", 0.9405, 0.951, 0.6564], ["Ga", 0.7163, 0.0541, 0.6291], ["O", 0.0258, 0.3345, 0.5005], ["Ga", 0.9504, 0.2088, 0.7936], ["O", 0.4616, 0.3631, 0.7814], ["O", 0.8425, 0.7534, 0.6536], ["O", 0.3053, 0.2064, 0.4721], ["Ga", 0.4605, 0.6912, 0.4874], ["Ga", 0.3734, 0.1458, 0.6468], ["Ga", 0.336, 0.9219, 0.725], ["Ga", 0.9383, 0.3957, 0.3255], ["O", 0.0535, 0.532, 0.2764], ["Ga", 0.4846, 0.9811, 0.539], ["O", 0.1724, 0.5583, 0.7498], ["Ga", 0.3838, 0.7321, 0.3852], ["Ga", 0.0889, 0.9324, 0.7742], ["O", 0.5832, 0.3687, 0.4476], ["O", 0.9963, 0.5947, 0.6836], ["O", 0.5844, 0.3849, 0.3008], ["O", 0.2763, 0.8833, 0.2653], ["Ga", 0.3056, 0.0427, 0.297], ["O", 0.5159, 0.7356, 0.6718], ["Ga", 0.0965, 0.591, 0.6303], ["O", 0.9786, 0.9665, 0.7282], ["O", 0.0226, 0.3694, 0.8345], ["O", 0.8008, 0.4279, 0.343], ["O", 0.2858, 0.4333, 0.8593], ["O", 0.9319, 0.8261, 0.812], ["O", 0.4787, 0.3634, 0.883], ["Ga", 0.1671, 0.525, 0.4882], ["O", 0.8519, 0.3953, 0.4476], ["Ga", 0.8727, 0.3915, 0.8211], ["Ga", 0.8774, 0.8803, 0.3141], ["O", 0.5522, 0.1651, 0.5401], ["O", 0.7615, 0.9466, 0.3454], ["H", 0.0763, 0.9327, 0.2598], ["H", 0.3371, 0.7132, 0.2248], ["H", 0.1745, 0.3852, 0.2165], ["H", 0.0984, 0.4987, 0.2504], ["H", 0.5293, 0.4198, 0.9123], ["H", 0.9057, 0.7682, 0.9102], ["H", 0.212, 0.388, 0.8836], ["H", 0.4099, 0.3888, 0.8722]]}, "structure_after_r2scan": {"lattice_angstrom": [[11.424, 0.0, 0.0], [-5.712, 9.894, 0.0], [0.0, 0.0, 25.463]], "sites_fractional": [["W", 0.1831, 0.7423, 0.0686], ["Se", 0.8484, 0.4064, 0.0036], ["Se", 0.849, 0.4053, 0.1356], ["W", 0.3496, 0.0728, 0.0701], ["Se", 0.015, 0.7398, 0.0047], ["Se", 0.0164, 0.739, 0.1357], ["W", 0.182, 0.2386, 0.0701], ["Se", 0.848, 0.9041, 0.0045], ["Se", 0.8477, 0.9052, 0.1361], ["W", 0.3488, 0.5724, 0.0694], ["Se", 0.0154, 0.2386, 0.0041], ["Se", 0.0139, 0.2384, 0.1348], ["W", 0.5164, 0.9058, 0.0695], ["Se", 0.1821, 0.573, 0.0035], ["Se", 0.1823, 0.5775, 0.1328], ["W", 0.5149, 0.4045, 0.0703], ["Se", 0.1818, 0.0718, 0.0047], ["Se", 0.1821, 0.072, 0.1359], ["W", 0.6815, 0.738, 0.0705], ["Se", 0.3483, 0.4048, 0.0044], ["Se", 0.3492, 0.4059, 0.1353], ["W", 0.8482, 0.0713, 0.0697], ["Se", 0.5162, 0.7386, 0.0041], ["Se", 0.5145, 0.7384, 0.1356], ["W", 0.6827, 0.2394, 0.0697], ["Se", 0.3509, 0.9081, 0.0036], ["Se", 0.3504, 0.9059, 0.1351], ["W", 0.8488, 0.5719, 0.0701], ["Se", 0.5156, 0.2387, 0.0043], ["Se", 0.5162, 0.2388, 0.1359], ["W", 0.0148, 0.9054, 0.0705], ["Se", 0.681, 0.571, 0.005], ["Se", 0.6818, 0.5712, 0.136], ["W", 0.0148, 0.406, 0.0693], ["Se", 0.6828, 0.0727, 0.0038], ["Se", 0.6824, 0.0728, 0.1351], ["O", 0.4657, 0.5063, 0.2753], ["Ga", 0.9047, 0.2822, 0.5658], ["O", 0.8714, 0.6209, 0.4358], ["Ga", 0.205, 0.0586, 0.4177], ["O", 0.537, 0.7661, 0.4185], ["O", 0.159, 0.8118, 0.7509], ["O", 0.5295, 0.9451, 0.6073], ["O", 0.2867, 0.5569, 0.347], ["O", 0.1873, 0.3203, 0.3035], ["O", 0.5135, 0.8185, 0.5291], ["Ga", 0.0635, 0.6218, 0.7462], ["Ga", 0.6694, 0.3016, 0.5876], ["O", 0.0101, 0.3284, 0.3755], ["Ga", 0.3275, 0.6056, 0.7032], ["Ga", 0.4565, 0.0205, 0.3937], ["O", 0.7775, 0.8476, 0.4633], ["Ga", 0.6422, 0.4116, 0.6862], ["Ga", 0.1745, 0.2561, 0.6895], ["Ga", 0.6139, 0.5457, 0.541], ["O", 0.9342, 0.0405, 0.2752], ["O", 0.0492, 0.0816, 0.5066], ["Ga", 0.6488, 0.1758, 0.7342], ["O", 0.0485, 0.9291, 0.5976], ["O", 0.1399, 0.8778, 0.4427], ["Ga", 0.172, 0.6958, 0.2925], ["O", 0.3004, 0.1129, 0.5771], ["Ga", 0.201, 0.3654, 0.3746], ["O", 0.6723, 0.3466, 0.7463], ["Ga", 0.7785, 0.7112, 0.4237], ["O", 0.1161, 0.2711, 0.7547], ["Ga", 0.8546, 0.6413, 0.8342], ["O", 0.6607, 0.775, 0.7563], ["O", 0.6575, 0.0348, 0.7024], ["Ga", 0.2065, 0.4392, 0.7962], ["O", 0.124, 0.6933, 0.3595], ["O", 0.8017, 0.6158, 0.5367], ["Ga", 0.8361, 0.8881, 0.7771], ["Ga", 0.9109, 0.266, 0.4378], ["O", 0.804, 0.0816, 0.4453], ["O", 0.288, 0.9457, 0.6562], ["Ga", 0.1804, 0.2608, 0.4886], ["O", 0.5426, 0.3679, 0.5568], ["Ga", 0.2329, 0.7992, 0.4771], ["O", 0.2946, 0.1898, 0.6951], ["O", 0.2875, 0.8657, 0.5447], ["O", 0.372, 0.3615, 0.373], ["O", 0.8563, 0.6433, 0.9046], ["Ga", 0.1781, 0.8748, 0.5961], ["Ga", 0.8736, 0.6349, 0.607], ["Ga", 0.7048, 0.9155, 0.411], ["O", 0.0535, 0.1368, 0.6401], ["O", 0.7724, 0.2232, 0.6204], ["O", 0.0772, 0.9305, 0.2934], ["Ga", 0.4633, 0.7563, 0.6004], ["Ga", 0.3984, 0.3302, 0.303], ["O", 0.3209, 0.05, 0.3676], ["O", 0.8141, 0.2381, 0.7691], ["O", 0.5713, 0.6452, 0.5857], ["O", 0.416, 0.9515, 0.4592], ["O", 0.7978, 0.2187, 0.2885], ["O", 0.9448, 0.5628, 0.8017], ["Ga", 0.4301, 0.2139, 0.5206], ["O", 0.452, 0.0832, 0.7469], ["Ga", 0.5065, 0.4539, 0.4198], ["O", 0.8565, 0.0296, 0.8131], ["Ga", 0.6596, 0.6979, 0.6508], ["Ga", 0.0219, 0.7435, 0.3956], ["O", 0.6189, 0.9362, 0.2495], ["O", 0.6411, 0.5928, 0.3778], ["O", 0.8273, 0.0876, 0.5576], ["O", 0.1153, 0.1295, 0.3805], ["Ga", 0.4635, 0.9151, 0.2743], ["O", 0.3367, 0.694, 0.2593], ["O", 0.8301, 0.389, 0.5449], ["O", 0.1863, 0.4497, 0.2225], ["O", 0.3991, 0.7972, 0.7358], ["O", 0.6171, 0.1706, 0.3768], ["O", 0.2819, 0.6543, 0.6334], ["O", 0.7638, 0.9127, 0.6455], ["Ga", 0.7033, 0.3481, 0.4056], ["O", 0.9172, 0.8194, 0.3756], ["Ga", 0.2413, 0.4465, 0.5935], ["O", 0.748, 0.4665, 0.6283], ["O", 0.551, 0.2384, 0.6508], ["Ga", 0.1309, 0.1126, 0.578], ["Ga", 0.8856, 0.528, 0.4962], ["O", 0.2177, 0.0638, 0.803], ["Ga", 0.6435, 0.5626, 0.3037], ["O", 0.385, 0.5455, 0.7615], ["Ga", 0.3549, 0.178, 0.7632], ["O", 0.5944, 0.5406, 0.6951], ["Ga", 0.3096, 0.5141, 0.2775], ["Ga", 0.1067, 0.1291, 0.3058], ["Ga", 0.865, 0.0124, 0.5021], ["O", 0.2753, 0.4304, 0.6626], ["O", 0.2771, 0.1676, 0.2738], ["O", 0.4887, 0.0933, 0.2786], ["O", 0.2962, 0.6761, 0.4488], ["O", 0.7789, 0.7089, 0.2747], ["Ga", 0.7722, 0.0436, 0.2855], ["O", 0.2295, 0.299, 0.558], ["Ga", 0.6061, 0.3809, 0.8218], ["O", 0.6789, 0.5675, 0.8096], ["O", 0.53, 0.5624, 0.4788], ["Ga", 0.5501, 0.5619, 0.7635], ["O", 0.0761, 0.6137, 0.4888], ["O", 0.4342, 0.8775, 0.3484], ["Ga", 0.6431, 0.2442, 0.3057], ["O", 0.0509, 0.6901, 0.5902], ["O", 0.7265, 0.3546, 0.857], ["Ga", 0.5788, 0.8587, 0.7225], ["O", 0.2318, 0.4077, 0.4453], ["O", 0.0645, 0.4186, 0.5967], ["O", 0.303, 0.5608, 0.5348], ["Ga", 0.9376, 0.9367, 0.6537], ["Ga", 0.7129, 0.0406, 0.6268], ["O", 0.0199, 0.32, 0.4979], ["Ga", 0.9479, 0.1969, 0.7894], ["O", 0.4571, 0.3502, 0.7838], ["O", 0.8385, 0.7395, 0.6506], ["O", 0.3011, 0.1902, 0.4696], ["Ga", 0.4537, 0.6756, 0.4853], ["Ga", 0.3712, 0.1325, 0.6447], ["Ga", 0.3329, 0.9079, 0.723], ["Ga", 0.9307, 0.379, 0.3233], ["O", 0.0426, 0.5158, 0.2744], ["Ga", 0.4802, 0.9673, 0.5361], ["O", 0.1707, 0.5453, 0.7476], ["Ga", 0.3774, 0.7161, 0.3827], ["Ga", 0.0873, 0.9186, 0.772], ["O", 0.5794, 0.357, 0.4456], ["O", 0.9895, 0.5742, 0.6822], ["O", 0.5776, 0.3698, 0.2993], ["O", 0.2702, 0.8671, 0.2639], ["Ga", 0.2997, 0.0268, 0.2946], ["O", 0.5132, 0.724, 0.6689], ["Ga", 0.0918, 0.5757, 0.6287], ["O", 0.9768, 0.9498, 0.7251], ["O", 0.0197, 0.3554, 0.8311], ["O", 0.7943, 0.4121, 0.3409], ["O", 0.2873, 0.4326, 0.8578], ["O", 0.9315, 0.8158, 0.8109], ["O", 0.4936, 0.381, 0.8862], ["Ga", 0.1607, 0.5096, 0.4861], ["O", 0.8453, 0.3788, 0.4452], ["Ga", 0.8701, 0.3781, 0.8187], ["Ga", 0.8725, 0.8647, 0.3112], ["O", 0.5493, 0.1516, 0.5365], ["O", 0.7535, 0.9275, 0.3432], ["H", 0.0691, 0.9164, 0.2556], ["H", 0.3272, 0.6947, 0.2212], ["H", 0.1461, 0.3526, 0.222], ["H", 0.0865, 0.4801, 0.248], ["H", 0.5496, 0.4509, 0.911], ["H", 0.8908, 0.7363, 0.9146], ["H", 0.2172, 0.3934, 0.884], ["H", 0.4201, 0.3986, 0.8749]]}, "definitions": "The barrier for holes is the channel's valence edge less the insulator's, and that for electrons is the insulator's conduction edge less the channel's. By our own rule, the glass's valence edge passes over one filled level for every 20 anions, which in oxides usually puts it 0.2 to 0.7 eV under the highest, and with nitrogen can put it further. Its conduction edge passes over up to as many empty levels that are spread over fewer than ten atoms.", "run_times": ["r²SCAN and HSE06 on the channel in our DFT code, 2 runs (3 to 12 atoms): 24 to 45 s each on 16 vCPUs (AMD EPYC, Intel Xeon).", "melt, quench and vibrations of the glass with PET-MAD, 6 runs (125 atoms): 2,142 to 2,286 s each on 4 vCPUs (AMD EPYC).", "r²SCAN relaxation of the glass in our DFT code, 6 runs (125 atoms): 135 to 645 s each on 16 vCPUs (AMD EPYC, Intel Xeon).", "levels of the glass in our DFT code, once with HSE06 and twice with dielectric-dependent PBE0, 6 runs (125 atoms): 434 to 827 s each on 16 vCPUs (AMD EPYC).", "melt and quench of the film with PET-MAD, 16 runs (157 atoms): 2,646 to 3,785 s each on 4 vCPUs (AMD EPYC).", "relaxation of the sheet on the film with PET-MAD and D3, 16 runs (193 atoms): 417 to 870 s each on 4 vCPUs (AMD EPYC).", "r²SCAN+rVV10 relaxation of the stack in our DFT code, 15 runs (193 atoms): 83 to 254 s each on 16 vCPUs (AMD EPYC, Intel Xeon).", "r²SCAN+rVV10 relaxation of the stack in our DFT code, with no result as it stopped with an error, 2 runs: 199 to 214 s each on 16 vCPUs (AMD EPYC)."]}